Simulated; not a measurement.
{"formula": "Sr2ScGaSe5", "space_group": "Cmc2_1", "property": "piezoelectric response", "method": {"name": "r²SCAN+rVV10, from the Berry phases and stresses of strained cells, the Born charges and the vibrations at Γ, at 0 K, with the response to a field in r²SCAN", "program": "dft", "known_error": "In our tests of r²SCAN on three crystals like wurtzite, d₃₃ was 2 to 20% from the measured one, and a soft crystal's coefficients, or those whose electrons' and atoms' parts largely cancel, can be much further off."}, "notes": ["The coefficients are the independent ones of one domain, in Voigt's notation, with x along a and y in the plane of a and b. e is for a held strain, and d for a free crystal. Both change sign in the inverted crystal.", "The remaining notes are on the crystal's structure and ground state.", "The gap in r²SCAN+rVV10 is typically 20 to 30% too narrow, by our tests."], "values": {"largest_longitudinal_e_C_per_m2": 0.14, "largest_longitudinal_d_pC_per_N": 3.3, "largest_shear_d_pC_per_N": 6.9, "size_of_hydrostatic_d_pC_per_N": 3.1, "largest_longitudinal_g_mV_m_per_N": 26.9, "largest_thickness_coupling_k2_percent": 0.2, "largest_shear_thickness_coupling_k2_percent": 0.6, "largest_clamped_film_e31f_C_per_m2": 0.29, "largest_harvesting_figure_GPa": 0.71, "e_C_per_m2": {"e15": 0.13, "e24": -0.03, "e31": 0.11, "e32": 0.29, "e33": 0.0}, "d_pC_per_N": {"d15": 3.4, "d24": -1.2, "d31": 0.6, "d32": 5.8, "d33": -3.3}, "elastic_constants_GPa": {"C11": 109, "C12": 25.0, "C13": 31.5, "C22": 67.8, "C23": 35.8, "C33": 69.7, "C44": 22.4, "C55": 39.2, "C66": 30.0}}, "structure": {"cell": {"a": 4.007, "b": 18.112, "c": 12.685}, "sites": [["Sr", "4a", 0, 0.119, 0], ["Sr", "4a", 0, 0.1292, 0.3636], ["Sc", "4a", 0, 0.2091, 0.6585], ["Ga", "4a", 0, 0.4404, 0.2501], ["Se", "4a", 0, 0.0491, 0.6397], ["Se", "4a", 0, 0.2924, 0.0183], ["Se", "4a", 0, 0.3112, 0.3098], ["Se", "4a", 0, 0.3522, 0.679], ["Se", "4a", 0, 0.4982, 0.9126]], "relaxed_in": "r²SCAN+rVV10", "starting_structure": "a calculated one from the Alexandria database"}, "ground_state": {"method": "r²SCAN+rVV10", "program": "dft", "energy_above_hull_meV_per_atom": 8, "magnetic_order": "none"}, "notes_on_the_results": {"notes": ["The longitudinal e is largest in size along (x, y, z) = (0.82, 0.00, 0.57), at +0.14 C/m². Of that, +0.26 comes from the electrons with the atoms held, and −0.12 from the atoms' shifts, to which the vibration at 178 cm⁻¹ (63% Sc and 35% Se, by kinetic energy) gives −0.18.", "A plate's most nearly longitudinal thickness vibration has a coupling k² of up to 0.2%, with the plate's normal along (x, y, z) = (0.79, 0.00, 0.62). Along it, the static permittivity with the cell held is 14.6, and the stiffness against stretching is 104 GPa. A shear thickness vibration's k² is up to 0.6%, with the normal along (x, y, z) = (0.00, 0.65, 0.76). Its motion is along (x, y, z) = (0.00, 0.76, −0.65), with an e of 0.11 C/m² in size and a stiffness at zero field of 16.6 GPa. The static permittivity along that normal is 13.7.", "In a film that its substrate holds in the plane, the transverse coefficient e₃₁,f, which is the charge on its faces for a stretch in the plane, is up to 0.29 C/m² in size, with the film's normal along c. With that normal, e₃₁,f is +0.29 C/m² for a stretch along (x, y, z) = (0.00, 1.00, 0.00), against +0.11 for one across that. Of the +0.29, −0.07 comes from the electrons with the atoms held, and +0.36 from the atoms' shifts, to which the vibration at 72 cm⁻¹ (56% Se, 30% Sr and 12% Ga, by kinetic energy) gives +0.20. The harvesting figure e₃₁,f²/ε is up to 0.71 GPa, with the normal along c, where the film's relative permittivity is 13.8.", "In size, the largest longitudinal d is 3.3 pC/N, along c. The largest voltage coefficient g of a plate with electrodes on its faces, which is d over the free crystal's permittivity, both along its normal, is 26.9 mV m/N, along c. The largest shear coefficient of any cut is 6.9 pC/N in size, with the field along (x, y, z) = (0.00, 0.60, 0.80), and the shear in a plane that contains the field. The hydrostatic coefficient, which is the polarisation that an equal pressure on all sides gives, is 3.1 pC/N in size. For a field along the polar axis, in whichever sense gives the larger result, the least of the three principal strain coefficients is −3.3 pC/N."]}, "run_times": {"this_property": ["r²SCAN+rVV10 finite-difference Γ-point phonons with their ground state (18 atoms, 40 k-points): 2.8 min on 16 vCPUs (AMD EPYC).", "r²SCAN DFPT permittivity and Born charges with their ground state (18 atoms, 40 k-points, further k-points of its own for the field's response): 77 s on 16 vCPUs (AMD EPYC).", "r²SCAN+rVV10 single point with Berry-phase polarisation, 7 runs (18 atoms, 192 k-points): 29 s to 2.1 min each on 16 vCPUs, summing to 8.4 min.", "Together these used 3.3 vCPU-hours."]}}